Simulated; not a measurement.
{"series": "Co(CO)4*, on the clean faces of conductors", "what_changes": "the face", "about": "These values are gathered from the members' own records, and the series may have further members that aren't given here. A pair of members is compared in the methods that have both. The methods disagree on it if two put it in opposite orders, each by more than any stated margin, and it's otherwise too close to tell if one is within that margin. Signs are counted likewise. A percentage is null where the mean size is within the margin. Agreement between methods doesn't show that they're right.", "quantities": [{"quantity": "the energy of Co(CO)4(g) → Co(CO)4*, in eV", "methods_and_checks": ["Plane-wave PAW DFT. rev-vdW-DF2 made the structures and vibrations, from starts that learned potentials proposed, and r²SCAN+rVV10, optB88-vdW and RPBE are single points on those structures. optB88-vdW is close kin to rev-vdW-DF2, so their agreement shows little, and RPBE has no dispersion, so it binds large fragments too weakly. A star marks what is adsorbed. Each fragment is alone in its cell on a clean face, where a film that grows is crowded and rough. Energies are electronic, with no zero-point energy unless they say so. Against 9 binding energies of H, O and small molecules on Ru, Rh and Ir, derived from measurements, the mean absolute error was 0.33 eV (29% of the mean size) in rev-vdW-DF2, 0.49 (43%) in r²SCAN+rVV10, 0.33 (29%) in optB88-vdW and 0.29 (25%) in RPBE. In rev-vdW-DF2, all of them were too strong. RPBE's error is mostly that of NH₃ and two alkanes, which it binds too weakly or not at all. In rev-vdW-DF2, 7 differences between them of over 0.2 eV (0.61 on average) were 25% off, and 100% had the right sign. So rev-vdW-DF2 missed our pass mark (0.2 eV and 25%, with differences under 50% off and 85% right in sign). Trends between faces are barely tested. No measured case had a halogen, a precursor or a large ligand, or was on Mo or a compound. In all 26 whole reactions that were checked against tabulated enthalpies (of metal halides, carbonyls and RuO₄), all four methods put the way from the gaseous precursor to the film too far uphill, by a mean 1.6 to 1.9 eV a molecule (47% to 57% of the mean size). Their spread doesn't show this error, and how it's shared among the steps is unknown."], "members": [{"member": "Co(0001)", "note": "It has a ligand that touches its Co only by another atom than the usual C, which is 2.58 Å away. It has a ligand that touches its Co only by another atom than the usual C, which is 2.58 Å away. It has a ligand that touches its Co only by another atom than the usual C, which is 2.47 Å away. It changes the cell's moment by -3.5 μB in rev-vdW-DF2, but by -1.5 in r²SCAN+rVV10, so their magnetic states may differ.", "rev-vdW-DF2": -3.64, "r²SCAN+rVV10": -3.48, "optB88-vdW": -3.37, "RPBE": -1.08}, {"member": "CoAl(110)", "note": "In DFT 1 of its 3 starts didn't stay whole, and the lowest of those became Co(CO)3* + CO*, so this minimum may be a high and short-lived one, whose energy is no guide to how strongly the face binds it.", "rev-vdW-DF2": -3.9, "r²SCAN+rVV10": -4.07, "optB88-vdW": -3.78, "RPBE": -2.41}, {"member": "CoSi₂(110)", "note": "It has a pose 1.68 eV lower in rev-vdW-DF2 that counts as broken, though its Co–C distance is only 2.52 Å, so its energy depends on where a bond is taken to end. In DFT 1 of its 3 starts didn't stay whole, and the lowest of those became Co(CO)3* + CO*, so this minimum may be a high and short-lived one, whose energy is no guide to how strongly the face binds it.", "rev-vdW-DF2": -1.82, "r²SCAN+rVV10": -2.02, "optB88-vdW": -1.77, "RPBE": -0.4}, {"member": "CoSi₂(111)", "rev-vdW-DF2": -1.89, "r²SCAN+rVV10": -2.08, "optB88-vdW": -1.81, "RPBE": -0.58}], "agreement": {"margin": 0.05, "all methods but RPBE": {"on_each_member's_sign": {"agree": 4, "disagree": 0}, "on_each_pair's_order": {"agree": 5, "disagree": 0, "too_close_to_tell": 1}}, "all methods": {"on_each_member's_sign": {"agree": 4, "disagree": 0}, "on_each_pair's_order": {"agree": 5, "disagree": 0, "too_close_to_tell": 1}}, "r²SCAN+rVV10 against rev-vdW-DF2": {"on_each_member's_sign": {"agree": 4, "disagree": 0}, "on_each_pair's_order": {"agree": 6, "disagree": 0}, "mean_difference": -0.1, "mean_absolute_difference_as_percent_of_the_mean_size": 6.4, "mean_absolute_difference_in_changes_between_members_as_percent_of_their_mean_size": 13.8}, "optB88-vdW against rev-vdW-DF2": {"on_each_member's_sign": {"agree": 4, "disagree": 0}, "on_each_pair's_order": {"agree": 5, "disagree": 0, "too_close_to_tell": 1}, "mean_difference": 0.13, "mean_absolute_difference_as_percent_of_the_mean_size": 4.6, "mean_absolute_difference_in_changes_between_members_as_percent_of_their_mean_size": 8.8}, "RPBE against rev-vdW-DF2": {"on_each_member's_sign": {"agree": 4, "disagree": 0}, "on_each_pair's_order": {"agree": 6, "disagree": 0}, "mean_difference": 1.69, "mean_absolute_difference_as_percent_of_the_mean_size": 60.3, "mean_absolute_difference_in_changes_between_members_as_percent_of_their_mean_size": 47.8}}}]}